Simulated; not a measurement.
{"series": "Ions by the loss of Cl from MoCl4(NCMe)ₙ, in the gas", "what_changes": "the number of NCMe ligands, n", "about": "These values are gathered from the members' own records, and the series may have further members that aren't given here. A pair of members is compared in the methods that have both. The methods disagree on it if two put it in opposite orders, each by more than any stated margin, and it's otherwise too close to tell if one is within that margin. Signs are counted likewise. A percentage is null where the mean size is within the margin. Agreement between methods doesn't show that they're right.", "quantities": [{"quantity": "the threshold at 0 K of dissociative attachment, with the electron on what is lost, in eV", "methods_and_checks": ["A threshold is the least energy that an electron has to bring for the parts at rest, with no barrier or resonance calculated, and a negative one means that the step gives out energy. Single points in PySCF, in a triple-zeta basis with diffuse functions (quadruple zeta for CCSD(T)), on ωB97X-D3(BJ) structures, with a shared spin–orbit shift and, unless the value is vertical, zero-point energy. A member may never have been made. Each ion has the lowest form that any start reached. Other isomers weren't searched for, and may lie lower. Thresholds of attachment aren't checked against measurements."], "members": [{"member": "e⁻ + MoCl4 → MoCl3 + Cl⁻", "ωB97M-V": -0.28, "PBE0-D3(BJ)": -0.1, "r²SCAN-D4": 0.08, "B2GP-PLYP-D3(BJ)": -0.02, "CCSD(T)": -0.19}, {"member": "e⁻ + MoCl4(NCMe) → MoCl3(NCMe) + Cl⁻", "note": "MoCl3(NCMe) has 1 further Mo–C contact at a bonding distance (1.99 Å). The methods disagree on the spin of MoCl3(NCMe): the quartet is lower in ωB97M-V, by up to 0.03 eV. The relaxed MoCl3(NCMe) is taken as the doublet in every method.", "ωB97M-V": -0.19, "PBE0-D3(BJ)": -0.26, "r²SCAN-D4": -0.3, "B2GP-PLYP-D3(BJ)": -0.24}, {"member": "e⁻ + MoCl4(NCMe)2 → MoCl3(NCMe)2 + Cl⁻", "ωB97M-V": -0.81, "PBE0-D3(BJ)": -0.63, "r²SCAN-D4": -0.49, "B2GP-PLYP-D3(BJ)": -0.55}], "agreement": {"margin": 0.05, "all methods": {"on_each_member's_sign": {"agree": 2, "disagree": 1}, "on_each_pair's_order": {"agree": 2, "disagree": 1}}, "PBE0-D3(BJ) against ωB97M-V": {"on_each_member's_sign": {"agree": 3, "disagree": 0}, "on_each_pair's_order": {"agree": 2, "disagree": 1}, "mean_difference": 0.0967, "mean_absolute_difference_as_percent_of_the_mean_size": 33.6, "mean_absolute_difference_in_changes_between_members_as_percent_of_their_mean_size": 40.3}, "r²SCAN-D4 against ωB97M-V": {"on_each_member's_sign": {"agree": 2, "disagree": 1}, "on_each_pair's_order": {"agree": 2, "disagree": 1}, "mean_difference": 0.19, "mean_absolute_difference_as_percent_of_the_mean_size": 61.7, "mean_absolute_difference_in_changes_between_members_as_percent_of_their_mean_size": 75.8}, "B2GP-PLYP-D3(BJ) against ωB97M-V": {"on_each_member's_sign": {"agree": 2, "disagree": 0, "too_close_to_tell": 1}, "on_each_pair's_order": {"agree": 2, "disagree": 1}, "mean_difference": 0.157, "mean_absolute_difference_as_percent_of_the_mean_size": 44.5, "mean_absolute_difference_in_changes_between_members_as_percent_of_their_mean_size": 50.0}}}, {"quantity": "the threshold at 0 K of dissociative ionisation, in eV", "methods_and_checks": ["A threshold is the least energy that an electron has to bring for the parts at rest, with no barrier or resonance calculated, and a negative one means that the step gives out energy. Single points in PySCF, in a triple-zeta basis with diffuse functions (quadruple zeta for CCSD(T)), on ωB97X-D3(BJ) structures, with a shared spin–orbit shift and, unless the value is vertical, zero-point energy. A member may never have been made. Each ion has the lowest form that any start reached. Other isomers weren't searched for, and may lie lower. The check that follows covers only the members that are marked as within it. On 16 measured thresholds of dissociative ionisation (of halomethanes, three hydrides and three carbonyls), ωB97M-V is off by a mean of 0.25 eV (2.1%), which passes the limit of 3% that was set beforehand, as do its trends."], "members": [{"member": "e⁻ + MoCl4 → MoCl3⁺ + Cl + 2 e⁻", "ωB97M-V": 12.41, "PBE0-D3(BJ)": 12.4, "r²SCAN-D4": 12.43, "B2GP-PLYP-D3(BJ)": 12.34, "CCSD(T)": 12.32}, {"member": "e⁻ + MoCl4(NCMe) → MoCl3(NCMe)⁺ + Cl + 2 e⁻", "ωB97M-V": 10.39, "PBE0-D3(BJ)": 10.3, "r²SCAN-D4": 10.32, "B2GP-PLYP-D3(BJ)": 10.38}, {"member": "e⁻ + MoCl4(NCMe)2 → MoCl3(NCMe)2⁺ + Cl + 2 e⁻", "ωB97M-V": 8.89, "PBE0-D3(BJ)": 8.86, "r²SCAN-D4": 8.94, "B2GP-PLYP-D3(BJ)": 8.88}], "agreement": {"margin": 0.05, "all methods": {"on_each_member's_sign": {"agree": 3, "disagree": 0}, "on_each_pair's_order": {"agree": 3, "disagree": 0}}, "PBE0-D3(BJ) against ωB97M-V": {"on_each_member's_sign": {"agree": 3, "disagree": 0}, "on_each_pair's_order": {"agree": 3, "disagree": 0}, "mean_difference": -0.0433, "mean_absolute_difference_as_percent_of_the_mean_size": 0.4, "mean_absolute_difference_in_changes_between_members_as_percent_of_their_mean_size": 2.3}, "r²SCAN-D4 against ωB97M-V": {"on_each_member's_sign": {"agree": 3, "disagree": 0}, "on_each_pair's_order": {"agree": 3, "disagree": 0}, "mean_difference": 0.0, "mean_absolute_difference_as_percent_of_the_mean_size": 0.4, "mean_absolute_difference_in_changes_between_members_as_percent_of_their_mean_size": 3.4}, "B2GP-PLYP-D3(BJ) against ωB97M-V": {"on_each_member's_sign": {"agree": 3, "disagree": 0}, "on_each_pair's_order": {"agree": 3, "disagree": 0}, "mean_difference": -0.03, "mean_absolute_difference_as_percent_of_the_mean_size": 0.3, "mean_absolute_difference_in_changes_between_members_as_percent_of_their_mean_size": 1.7}}}, {"quantity": "the threshold at 0 K of dissociative attachment, with the electron on what remains, in eV", "methods_and_checks": ["A threshold is the least energy that an electron has to bring for the parts at rest, with no barrier or resonance calculated, and a negative one means that the step gives out energy. Single points in PySCF, in a triple-zeta basis with diffuse functions (quadruple zeta for CCSD(T)), on ωB97X-D3(BJ) structures, with a shared spin–orbit shift and, unless the value is vertical, zero-point energy. A member may never have been made. Each ion has the lowest form that any start reached. Other isomers weren't searched for, and may lie lower. Thresholds of attachment aren't checked against measurements."], "members": [{"member": "e⁻ + MoCl4 → MoCl3⁻ + Cl", "ωB97M-V": 0.78, "PBE0-D3(BJ)": 1.03, "r²SCAN-D4": 1.35, "B2GP-PLYP-D3(BJ)": 1.09, "CCSD(T)": 0.85}, {"member": "e⁻ + MoCl4(NCMe) → MoCl3(NCMe)⁻ (rearranged) + Cl", "note": "MoCl3(NCMe)⁻ has 1 stretched or broken Mo–N bond (3.30 Å), 1 stretched or broken C–C bond (2.86 Å) and 1 new Mo–C contact at a bonding distance (2.08 Å). So this value isn't comparable with an intact ion's. That form came from a start with a ligand already split, which anions with most other ligands didn't have.", "ωB97M-V": 0.62, "PBE0-D3(BJ)": 0.82, "r²SCAN-D4": 0.85, "B2GP-PLYP-D3(BJ)": 0.73}, {"member": "e⁻ + MoCl4(NCMe)2 → MoCl3(NCMe)2⁻ (as loosely held pieces) + Cl", "note": "MoCl3(NCMe)2⁻ has 2 stretched or broken Mo–N bonds (3.31, 6.57 Å), 1 stretched or broken C–C bond (2.85 Å) and 2 new Mo–C contacts at a bonding distance (2.08, 2.15 Å). Without the long bonds, its pieces are C2H3Cl3MoN (Hirshfeld charge -0.91) and C2H3N (Hirshfeld charge -0.09). So this value isn't comparable with an intact ion's. That form came from a start with a ligand already split, which anions with most other ligands didn't have. The quintet of MoCl3(NCMe)2⁻ lies too close to its triplet to be sure of its spin.", "ωB97M-V": 0.75, "PBE0-D3(BJ)": 0.99, "r²SCAN-D4": 1.06, "B2GP-PLYP-D3(BJ)": 0.92}], "agreement": {"margin": 0.05, "all methods": {"on_each_member's_sign": {"agree": 3, "disagree": 0}, "on_each_pair's_order": {"agree": 2, "disagree": 0, "too_close_to_tell": 1}}, "PBE0-D3(BJ) against ωB97M-V": {"on_each_member's_sign": {"agree": 3, "disagree": 0}, "on_each_pair's_order": {"agree": 2, "disagree": 0, "too_close_to_tell": 1}, "mean_difference": 0.23, "mean_absolute_difference_as_percent_of_the_mean_size": 32.1, "mean_absolute_difference_in_changes_between_members_as_percent_of_their_mean_size": 31.3}, "r²SCAN-D4 against ωB97M-V": {"on_each_member's_sign": {"agree": 3, "disagree": 0}, "on_each_pair's_order": {"agree": 2, "disagree": 0, "too_close_to_tell": 1}, "mean_difference": 0.37, "mean_absolute_difference_as_percent_of_the_mean_size": 51.6, "mean_absolute_difference_in_changes_between_members_as_percent_of_their_mean_size": 212.5}, "B2GP-PLYP-D3(BJ) against ωB97M-V": {"on_each_member's_sign": {"agree": 3, "disagree": 0}, "on_each_pair's_order": {"agree": 2, "disagree": 0, "too_close_to_tell": 1}, "mean_difference": 0.197, "mean_absolute_difference_as_percent_of_the_mean_size": 27.4, "mean_absolute_difference_in_changes_between_members_as_percent_of_their_mean_size": 125.0}}}]}